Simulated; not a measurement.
{"formula": "BaRu2O8", "space_group": "C2/m", "property": "dielectric response", "method": {"name": "PBEsol+U (U = 3.5 eV on Ru) perturbation theory, at 0 K", "program": "dft", "known_error": "In our tests of PBEsol on magnetic insulators, nearly all with a U, the electronic permittivity was typically 17% above the measured one (17 crystals, whose mean errors ran from 5 to 40%), and the static one typically 15% off, mostly too high, and at worst by about 43% (19, many measured at room temperature), but no tested crystal had a moment on a 4d or 5d metal."}, "notes": ["HSE06, or a U, can also open a gap in a crystal that is really a metal, and an insulator's response then doesn't apply to it.", "The remaining notes are on the crystal's structure and ground state.", "Without a U, r²SCAN can turn an insulating oxide or halide with moments into a metal.", "r²SCAN can give a metal moments that are too large, or that the real one lacks, and can choose the wrong order."], "caution": "Some of these results are doubtful; see the notes after them.", "structure": {"cell": {"a": 10.806, "b": 5.318, "c": 6.742, "beta": 111.63}, "sites": [["Ba", "2a", 0, 0, 0], ["Ru", "4i", 0.2115, 0, 0.694], ["O", "4i", 0.1666, 0, 0.4193], ["O", "4i", 0.3828, 0, 0.8186], ["O", "8j", 0.1442, 0.2507, 0.7802]], "relaxed_in": "r²SCAN", "starting_structure": "a calculated one from the Alexandria database"}, "values": {"static_permittivity": null, "electronic_permittivity": null, "ionic_permittivity": null, "refractive_index": null, "principal_refractive_indices": null, "birefringence": null, "reflectance_below_the_gap": null, "electronic_polarisability_Å3_per_formula_unit": null, "static_permittivity_tensor": null, "electronic_permittivity_tensor": null, "born_charges_e": null, "infrared_active_frequencies_cm-1": null, "permittivity_that_each_adds": null, "other_optical_frequencies_cm-1": null, "highest_polar_longitudinal_frequency_cm-1": null}, "ground_state": {"method": "r²SCAN", "program": "dft", "energy_above_hull_meV_per_atom": 100, "magnetic_order": "ferromagnetic", "kind_of_order_is_decided_in_this_method": false}, "notes_on_the_results": {"notes": ["No permittivity is given. In r²SCAN the gap is under 0.3 eV, so the crystal was relaxed again in PBEsol+U, with a U of 3.5 eV on Ru. These results are for that crystal, and the structure that is given is the one from which it began. The new cell is 1.8% smaller. In PBEsol+U the crystal has no gap, so it screens a steady field completely.", "The crystal has no gap in r²SCAN, and a separate run found one of 1.08 eV in HSE06.", "The remaining notes are on the crystal's structure and ground state.", "The magnetic order is undecided, since the lowest states are too close to rank with confidence.", "The ground state leaves out spin–orbit coupling, which is strong on Ru, and can change or remove the moments, and with them the order and any gap."]}, "run_times": {"this_property": ["PBEsol+U single point, 8 runs (11 atoms, spin-polarised): from 4 s (30 k-points, light settings) to 19 s (60 k-points) on 4 vCPUs (AMD EPYC), summing to 85 s.", "PBEsol+U single point (11 atoms, 540 k-points, spin-polarised): 17 s on 16 vCPUs (AMD EPYC).", "PBEsol+U search for the lowest filling of the orbitals, 2 runs (11 atoms, 16 k-points, spin-polarised, light settings): 5 to 68 s each on 4 vCPUs (AMD EPYC).", "PBEsol+U relaxation (11 atoms, 245 k-points, spin-polarised, 7 steps): 27 s on 16 vCPUs (AMD EPYC).", "PBEsol+U single point with band energies, 2 runs (11 atoms, 540 k-points, spin-polarised): 18 s (bands at 41 k-points) and 35 s (bands at 346 k-points) on 16 vCPUs (AMD EPYC).", "Together these used 36 vCPU-minutes."]}}